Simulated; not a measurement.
{"formula": "In2SnBr6", "space_group": "R3", "property": "electric field gradients and quadrupole couplings", "method": {"name": "r²SCAN+rVV10", "program": "dft", "known_error": "In our tests on 74 crystals, 83 quadrupole couplings of various elements lay typically 10% from the measured ones, and within 25% four times in five, though small ones can be far off."}, "notes": ["The gradients are for atoms at rest. Vzz is the tensor's principal value of largest size. A coupling is the size of eQVzz/h, for the isotope's tabulated quadrupole moment Q (Stone, IAEA, INDC(NDS)-0833, 2021). A site's number counts its element's sites in the structure's order.", "Spin–orbit coupling is left out, which can move the gradients at and beside In and Sn. In our tests it moved some heavy elements' by next to nothing, and Bi's in Bi₂Se₃ by over half.", "The remaining notes are on the crystal's structure and ground state.", "The gap of a halide in r²SCAN+rVV10 is typically 25 to 35% too narrow, by our tests."], "structure": {"cell": {"a": 7.441, "c": 18.257}, "sites": [["In", "3a", 0, 0, 0], ["In", "3a", 0, 0, 0.2746], ["Sn", "3a", 0, 0, 0.4766], ["Br", "9b", 0.0155, 0.4445, 0.039], ["Br", "9b", 0.0831, 0.7504, 0.8666]], "relaxed_in": "r²SCAN+rVV10", "starting_structure": "a calculated one from the Alexandria database"}, "values": {"sites": {"In1": {"Vzz_1e21_V_per_m2": 0.054, "asymmetry": 0.0, "isotope": "115In", "quadrupole_coupling_size_MHz": 1.0, "highest_NQR_line_MHz": 0.167}, "In2": {"Vzz_1e21_V_per_m2": 1.36, "asymmetry": 0.0, "isotope": "115In", "quadrupole_coupling_size_MHz": 25.5, "highest_NQR_line_MHz": 4.25}, "Sn": {"Vzz_1e21_V_per_m2": -8.1, "asymmetry": 0.0}, "Br1": {"Vzz_1e21_V_per_m2": -19.0, "asymmetry": 0.16, "Vzz_axis": "at right angles to c", "isotope": "79Br", "quadrupole_coupling_size_MHz": 142, "highest_NQR_line_MHz": 71.4}, "Br2": {"Vzz_1e21_V_per_m2": 22.9, "asymmetry": 0.45, "Vzz_axis": "towards a neighbouring In", "isotope": "79Br", "quadrupole_coupling_size_MHz": 171, "highest_NQR_line_MHz": 88.4}}}, "ground_state": {"method": "r²SCAN+rVV10", "program": "dft", "energy_above_hull_meV_per_atom": 30, "magnetic_order": "none"}, "notes_on_the_results": {"notes": ["By Löwdin's projections, Br1's p orbital along the axis of Vzz holds 1.88 electrons, and the two across it 1.71 each on average; Br2's p orbital along the axis of Vzz holds 1.64 electrons, and the two across it 1.86 each on average. These counts move charge from anions to cations, so they compare only between sites with like neighbours, and to about 0.03 electron. In our tests such counts followed large changes of a gradient, but not always those of about 10%."]}, "run_times": {"this_property": ["r²SCAN+rVV10 single point with electric field gradients (9 atoms, 5×5×5 k-mesh): 25 s on 4 vCPUs (Intel Xeon).", "r²SCAN+rVV10 single point (9 atoms, 5×5×5 k-mesh): 31 s on 4 vCPUs (Intel Xeon).", "Together these used 3.7 vCPU-minutes."]}}